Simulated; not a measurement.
{"material": "amorphous Al₅₀Si₅₀ oxynitride with 10% N", "nominal_atomic_percent": {"Al": 18.75, "N": 6.25, "O": 56.25, "Si": 18.75}, "how_its_cells_were_made": "The learned potential PET-MAD-S 1.6 cooled 6 melts of about 96 atoms (starting temperature 3900 to 4400 K) at 86 to 98 K/ps, with its pressure corrected to DFT's, to 45% of their starting temperature, and then to 300 K in a few ps. VASP, in r²SCAN+rVV10 without spin, then relaxed each glass's atoms and volume at 0 K. Springs kept the hot anions from pairing. So fast a quench leaves more disorder than a real glass has, and the composition may really crystallise or unmix.", "cell": "Number 5 of 6. One cell's values scatter about the glass's.", "atoms_in_the_cell": {"Al": 18, "N": 6, "O": 54, "Si": 18}, "structure": {"method": "A learned potential's quench, last relaxed in r²SCAN+rVV10 by our DFT code.", "cubic_cell_side_angstrom": 10.491, "positions_angstrom": {"Al": [[6.57, 9.02, 8.54], [9.34, 10.2, 10.24], [5.91, 2.59, 7.65], [2.66, 4.78, 4.25], [4.39, 0.3, 9.27], [1.37, 4.42, 1.87], [8.21, 1.3, 1.98], [0.45, 0.66, 7.02], [5.72, 9.83, 6.12], [3.94, 7.86, 8.65], [9.88, 0.16, 4.58], [10.22, 5.32, 4.44], [4.76, 3.66, 9.69], [8.52, 3.08, 4.21], [1.17, 2.77, 5.57], [1.33, 7.05, 2.17], [1.92, 2.55, 8.95], [8.26, 0.13, 7.47]], "N": [[1.37, 5.75, 0.52], [5.67, 4.37, 8.33], [5.06, 2.4, 3.4], [8.37, 9.73, 1.33], [1.16, 5.57, 3.31], [10.13, 7.47, 1.5]], "O": [[3.07, 7.78, 7.15], [7.18, 1.46, 7.51], [7.16, 5.76, 1.57], [7.17, 9.27, 6.88], [9.47, 10.37, 6.27], [5.79, 6.21, 6.27], [8.84, 1.32, 3.67], [1.43, 2.23, 7.3], [1.34, 9.91, 7.83], [7.99, 7.74, 3.17], [9.68, 1.16, 8.44], [3.23, 9.21, 9.63], [10.1, 3.54, 4.95], [7.88, 3.09, 2.29], [8.5, 3.63, 9.25], [6.38, 0.52, 2.06], [3.19, 2.02, 1.67], [4.96, 9.85, 7.84], [4.12, 10.21, 3.06], [3.39, 6.57, 4.85], [7.02, 3.38, 5.06], [7.82, 5.82, 7.71], [2.63, 1.0, 9.49], [4.94, 1.98, 9.09], [2.43, 8.34, 2.29], [3.24, 4.44, 2.43], [8.66, 5.01, 3.62], [0.74, 1.08, 5.27], [5.71, 6.49, 3.58], [3.64, 6.47, 9.67], [5.89, 9.91, 10.17], [9.56, 4.78, 1.16], [8.23, 9.57, 9.03], [2.33, 9.09, 4.79], [4.86, 2.41, 6.24], [9.5, 6.18, 9.49], [4.53, 4.51, 4.75], [2.93, 3.95, 9.5], [10.12, 4.48, 7.51], [0.76, 2.81, 2.09], [4.81, 8.56, 5.35], [6.07, 0.35, 4.74], [0.09, 6.36, 5.83], [1.57, 5.88, 8.23], [0.49, 2.95, 9.83], [2.3, 2.82, 4.14], [5.78, 7.36, 8.56], [8.92, 1.47, 0.3], [10.02, 9.29, 3.52], [0.56, 9.9, 10.35], [1.86, 4.49, 5.95], [5.18, 3.63, 0.86], [1.63, 0.37, 2.92], [6.03, 8.22, 1.59]], "Si": [[9.18, 8.56, 2.38], [6.64, 9.63, 1.1], [8.95, 5.01, 8.49], [9.52, 2.39, 9.54], [6.71, 7.04, 2.49], [2.62, 9.6, 3.25], [5.44, 3.08, 4.92], [0.83, 5.41, 6.88], [4.98, 6.09, 4.93], [3.31, 8.1, 5.62], [2.36, 5.55, 9.6], [4.27, 3.19, 2.08], [8.24, 4.66, 2.08], [1.94, 1.94, 2.75], [5.33, 0.72, 3.39], [10.16, 6.16, 0.45], [1.81, 10.03, 9.35], [6.2, 5.86, 7.8]]}}, "density": {"method": "The volume that VASP's r²SCAN+rVV10 gave after the learned potential's quench.", "known_error": "It was 4% from the measured density (root mean square) in 45 oxide glasses and dense films.", "g_per_cm3": 2.79}, "thermal_conductivity": {"method": "Calculated by the harmonic theory of Allen and Feldman, in r²SCAN+rVV10 without spin, by our plane-wave PAW DFT code. That relaxed the cell's atoms again at its volume, to 0.003 eV/Å, and found its force constants by perturbation theory, at 500 eV and Γ. They were interpolated to 4×4×4 wavevectors, with the long-ranged forces of the Born charges. A mode's diffusivity sums its couplings to the others by the heat flux, and we gave that sum's delta function a Gaussian's standard deviation of 1.6 meV, which is four spacings of the lower half of the modes. The modes have Bose–Einstein statistics, and the structure is frozen at every temperature. Anharmonicity, the long free paths of sound waves, any electrons' heat and a film's interfaces are left out.", "known_error": "It usually reads low, and it failed its check on films. For about 55 bulk oxide glasses at room temperature, it gave a median 0.8 of the measured value, and 0.65 to 1.1 for eight in ten. About a quarter of those were measured as diffusivities, which we multiplied by our own heat capacities. For 19 oxide and nitride films the median was 0.8 too, but that range was 0.5 to 1.6, and it predicted the changes between one laboratory's films no better than assuming none. In–Zn and In–Ga–Zn oxides read 0.45 to 0.75, and no oxide of Hf or Zr could be checked. Other temperatures are nearly unchecked, and the cold values can be much lower still, as Si₃N₄'s was at 100 K.", "at_300_k_w_per_m_k": 1.07, "along_x_y_and_z_at_300_k_w_per_m_k": [1.01, 1.12, 1.08], "by_temperature_w_per_m_k": {"100 K": 0.444, "150 K": 0.673, "200 K": 0.846, "250 K": 0.974, "300 K": 1.07, "400 K": 1.2, "500 K": 1.28, "600 K": 1.32}}, "dielectric_response": {"method": "Perturbation theory in r²SCAN+rVV10 by our DFT code, on a shifted 2×2×2 mesh, with the ions' part from the harmonic modes at Γ. One soft mode can dominate that part in a cell.", "known_error": "These weren't themselves checked against measurements. In 356 oxide cells both constants were a median 2% above those of a method in VASP, whose static constant erred by about 25% against measured oxides. That one was 1.6 to 1.8 times too high for five of nine films with much La or Zr, and only 0.4 to 0.6 of the four highest measured constants, those of Nb₂O₅, SrTa₂O₆, LaLuO₃ and a bismuth borate.", "electronic_dielectric_constant": 2.64, "static_dielectric_constant": 6.41, "mean_born_charges_e": {"Al": 2.71, "N": -2.1, "O": -1.73, "Si": 3.18}}, "run_times": ["r²SCAN+rVV10 relaxation, perturbation theory with a field and Allen–Feldman sums in our DFT code (96 atoms): 318 s on 16 vCPUs (AMD EPYC)."]}